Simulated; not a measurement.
{"formula": "Hg2PaCl5", "space_group": "I4/mmm", "property": "plasma frequency and Fermi velocity", "method": {"name": "r²SCAN+rVV10", "program": "The DFT code and BoltzTraP2 26.3.1", "known_error": "In our tests on 28 metals, its plasma frequencies missed the measured ones by 13% in the median and were mostly too high, most of all in the magnets Fe and FeSn, at 1.7 and 2.6 times the measured."}, "notes": ["BoltzTraP2 interpolated the bands from 11146 irreducible k-points. The sums over the Fermi surface are at 300 K, without spin–orbit coupling. The plasma frequency is Drude's, unscreened. All electrons are taken to have one mean free path λ, which isn't calculated. Correlations that make electrons heavier are left out.", "In reality an actinide's 5f bands are much changed by spin–orbit coupling and by correlation, which are left out, so these figures are only a rough guide wherever those bands reach the Fermi level.", "These are the figures of the magnetic order that is given, and can change much with that order.", "The remaining notes are on the crystal's structure and ground state.", "Few compounds of Pa have been made, so a missing competing phase is likelier than usual.", "A partly filled 5f shell has several states in r²SCAN, and a calculation can end in one that is up to 0.1 eV per atom above the lowest, with another gap and another ranking of the magnetic orders.", "r²SCAN+rVV10 can give a metal moments that are too large, or that the real one lacks, and can choose the wrong order."], "caution": "Some of these results are doubtful; see the notes after them.", "structure": {"cell": {"a": 9.589, "c": 5.495}, "sites": [["Hg", "4d", 0, 0.5, 0.25], ["Pa", "2a", 0, 0, 0], ["Cl", "2b", 0, 0, 0.5], ["Cl", "8h", 0.1872, 0.1872, 0]], "relaxed_in": "r²SCAN+rVV10", "starting_structure": "a calculated one from the Alexandria database"}, "values": {"plasma_frequency_eV": 2.47, "rms_fermi_velocity_1e5_m_per_s": 2.5, "resistivity_times_mean_free_path_1e-16_ohm_m2": 79.3, "lowest_plasma_frequency_eV": 0.14, "highest_plasma_frequency_eV": 4.28, "resistivity_times_mean_free_path_along_best_axis_1e-16_ohm_m2": 27.8, "resistivity_times_mean_free_path_along_worst_axis_1e-16_ohm_m2": null, "spin_polarisation_of_current_percent": -45}, "ground_state": {"method": "r²SCAN+rVV10", "program": "dft", "energy_above_hull_meV_per_atom": 67, "magnetic_order": "ferromagnetic", "kind_of_order_is_decided_in_this_method": false}, "notes_on_the_results": {"notes": ["The plasma frequency is 0.14 eV in the ab plane and 4.28 along c, with a root mean square of 2.47.", "The resistivity times λ is 1100 × 10⁻¹⁶ Ω m² in the ab plane and 27.8 along c, with a harmonic mean of 79.3. A product of over 999 isn't given as a value, since it is only rough, and the k-mesh's noise can make it far too low.", "The mean plasma frequency is 1.29 eV for the majority spin and 2.11 eV for the minority spin, which add in squares. In these sums the two spins have 1.16 and 0.02 states per eV and atom, with root-mean-square velocities of 1.32 and 16.2 × 10⁵ m/s. With one relaxation time, the current's spin polarisation is 45%, in favour of the minority spin.", "A plasma frequency under 0.2 eV may be mostly the k-mesh's noise.", "Its free electrons move almost only along one direction. Such a metal often opens a gap by a Peierls distortion, which needs a larger cell or less symmetry than the relaxation allows.", "The remaining notes are on the crystal's structure and ground state.", "The ground state's moments on protactinium are the spins alone, without the orbital moments that spin–orbit coupling brings. The real moments on protactinium, and their order, may be quite different, or they may vanish.", "The magnetic order is undecided, since the lowest states are too close to rank with confidence.", "r²SCAN puts the filled 5f levels of protactinium too high and the empty ones too low, which can close a gap, and then makes its magnetic order unreliable. Such salts are usually insulators, so the real crystal may well have a gap."]}, "run_times": {"this_property": ["r²SCAN+rVV10 single point with band energies, 33 runs (8 atoms, 360 k-points, spin-polarised): from 10 s (bands at 94 k-points) to 2.0 min (bands at 667 k-points) on 16 vCPUs, summing to 22 min.", "BoltzTraP2, band interpolation and Boltzmann transport, 5 runs (8 atoms, 3 bands): from 3 s (42 irreducible k-points) to 17 s (1,503 irreducible k-points) on 4 vCPUs (AMD EPYC), summing to 30 s.", "BoltzTraP2, band interpolation and Boltzmann transport, 2 runs (8 atoms, 3 bands): 73 s (4,001 irreducible k-points) and 9.2 min (11,146 irreducible k-points) on 32 vCPUs (Intel Xeon).", "Together these used 11 vCPU-hours."]}}